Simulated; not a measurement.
{"formula": "Ca2(Se2O5)(SeO3)", "space_group": "P-1", "property": "electronic permittivity and Born charges", "method": {"name": "HSE06 perturbation theory, with the ions held, on the structure from r²SCAN", "program": "dft", "known_error": "In our tests of HSE06 on 19 crystals without moments, the electronic permittivity was typically 2% from the measured one, and at worst 35% too low."}, "notes": ["Those differ slightly, which adds to the error of any difference between the runs, and can by itself fail a check.", "The indices and the reflectance, at normal incidence, hold well below the gap and above the vibrations, and the polarisability is by Clausius and Mossotti's relation. A single permittivity is a mean over directions, and the single index and the reflectance follow from the mean electronic permittivity. The principal indices are listed lowest first, and the birefringence is their spread.", "Tensors have x along a and y in the plane of a and b, and a Born tensor is that of the atom at its site's listed position, with a row for each direction of the field. An element's sites are numbered in the structure's order.", "The structure's stability wasn't tested in HSE06.", "The remaining notes are on the crystal's structure and ground state.", "The gap in r²SCAN is typically 20 to 30% too narrow, by our tests."], "caution": "Some of these results are doubtful; see the notes after them.", "structure": {"cell": {"a": 5.521, "b": 8.255, "c": 8.725, "alpha": 92.8, "beta": 95.91, "gamma": 97.33}, "sites": [["Ca", "2i", 0.2079, 0.3392, 0.0381], ["Ca", "2i", 0.258, 0.5442, 0.6525], ["Se", "2i", 0.225, 0.1774, 0.4207], ["Se", "2i", 0.2734, 0.9435, 0.8177], ["Se", "2i", 0.3242, 0.6899, 0.2396], ["O", "2i", 0.0054, 0.0222, 0.3112], ["O", "2i", 0.0484, 0.3147, 0.4782], ["O", "2i", 0.0484, 0.5733, 0.1788], ["O", "2i", 0.1819, 0.7547, 0.8702], ["O", "2i", 0.2486, 0.0731, 0.9628], ["O", "2i", 0.3674, 0.2668, 0.2798], ["O", "2i", 0.4114, 0.6267, 0.4159], ["O", "2i", 0.4903, 0.4178, 0.86]], "relaxed_in": "r²SCAN", "starting_structure": "a calculated one from the Materials Project"}, "values": {"electronic_permittivity": 3.07, "refractive_index": 1.75, "principal_refractive_indices": [1.682, 1.711, 1.856], "birefringence": 0.174, "reflectance_below_the_gap": 0.075, "electronic_polarisability_Å3_per_formula_unit": 19.1, "electronic_permittivity_tensor": [[3.09, 0.15, 0.19], [0.15, 2.96, 0.2], [0.19, 0.2, 3.16]], "born_charges_e": [{"site": "Ca1", "mean": 2.62, "tensor": [[2.25, 0.09, -0.04], [0.06, 2.71, 0], [-0.15, 0.23, 2.88]]}, {"site": "Ca2", "mean": 2.53, "tensor": [[2.78, -0.03, -0.05], [-0.05, 2.61, 0.05], [-0.11, 0.13, 2.2]]}, {"site": "Se1", "mean": 2.88, "tensor": [[3.02, 1.27, -0.18], [0.58, 2.78, 0.58], [0.08, 1.15, 2.83]]}, {"site": "Se2", "mean": 2.72, "tensor": [[2.57, -0.31, 1.03], [0.27, 2.63, 0.75], [0.76, 0.07, 2.98]]}, {"site": "Se3", "mean": 2.52, "tensor": [[2.78, 0.02, 0.35], [-0.04, 1.7, 0.14], [0.21, -0.04, 3.1]]}, {"site": "O1", "mean": -1.9, "tensor": [[-2.32, -0.49, -1.23], [-0.84, -1.31, -0.63], [-1.6, -0.31, -2.06]]}, {"site": "O2", "mean": -1.52, "tensor": [[-1.63, 0.52, 0.03], [0.6, -1.74, -0.26], [0.47, -0.77, -1.21]]}, {"site": "O3", "mean": -1.75, "tensor": [[-2.24, -0.84, -0.48], [-0.28, -1.52, -0.09], [-0.41, -0.3, -1.5]]}, {"site": "O4", "mean": -1.5, "tensor": [[-1.18, 0.12, 0.03], [-0.51, -2.07, 0.32], [0.25, 0.27, -1.25]]}, {"site": "O5", "mean": -1.56, "tensor": [[-0.96, -0.09, -0.27], [0.37, -1.83, -1.07], [0.34, -0.85, -1.88]]}, {"site": "O6", "mean": -1.62, "tensor": [[-1.74, -0.65, 0.82], [-0.22, -1.33, 0.32], [0.14, 0.33, -1.79]]}, {"site": "O7", "mean": -1.73, "tensor": [[-1.39, -0.04, -0.46], [-0.06, -1.16, -0.1], [-0.54, 0.48, -2.62]]}, {"site": "O8", "mean": -1.69, "tensor": [[-1.92, 0.44, 0.46], [0.11, -1.47, -0.01], [0.56, -0.39, -1.68]]}]}, "ground_state": {"method": "r²SCAN", "program": "dft", "energy_above_hull_meV_per_atom": 0, "magnetic_order": "none"}, "notes_on_the_results": {"notes": ["The field's k-mesh was a little too coarse. So HSE06's response is corrected by two thirds of the change that r²SCAN shows from that mesh to a converged one, since HSE06's electronic permittivity changed by about that share in our tests. Uncorrected, the mean electronic permittivity is 3.05."]}, "run_times": {"this_property": ["HSE06 single point (26 atoms, 8 k-points): 22 s on 16 vCPUs (AMD EPYC).", "HSE06 DFPT permittivity and Born charges with their ground state (26 atoms, 8 k-points): 23 min on 16 vCPUs (AMD EPYC).", "r²SCAN DFPT permittivity and Born charges with their ground state (26 atoms, 8 k-points): 89 s on 16 vCPUs (AMD EPYC).", "r²SCAN DFPT permittivity and Born charges with their ground state (26 atoms, 24 k-points, further k-points of its own for the field's response): 26 s on 16 vCPUs (AMD EPYC).", "Together these used 6.7 vCPU-hours."]}}